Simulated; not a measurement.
{"formula": "Rb3La2PaS6", "space_group": "C2/m", "property": "band gap", "method": {"name": "HSE06, without phonons or spin–orbit coupling", "program": "dft", "known_error": "In our tests HSE06 left no gap in two magnets that are measured to have one of about 1 eV or more."}, "notes": ["The calculation keeps the crystal's symmetry, so it could miss a gap that needs orbitals or charges to order, or atoms to pair.", "The remaining notes are on the crystal's structure and ground state.", "Few compounds of Pa have been made, so a missing competing phase is likelier than usual.", "A partly filled 5f shell has several states in r²SCAN, and a calculation can end in one that is up to 0.1 eV per atom above the lowest, with another gap and another ranking of the magnetic orders.", "r²SCAN puts the filled 5f levels of protactinium too high and the empty ones too low, which can close a gap.", "r²SCAN+rVV10 can give a metal moments that are too large, or that the real one lacks, and can choose the wrong order."], "caution": "The crystal's structure or ground state is in some doubt; see the notes after the results.", "values": {"band_gap_eV": 0.0}, "structure": {"cell": {"a": 7.304, "b": 12.665, "c": 7.995, "beta": 107.76}, "sites": [["Rb", "2a", 0, 0, 0], ["Rb", "4g", 0, 0.3301, 0], ["La", "4h", 0, 0.1654, 0.5], ["Pa", "2d", 0, 0.5, 0.5], ["S", "4i", 0.2484, 0, 0.7027], ["S", "8j", 0.2264, 0.3394, 0.7006]], "relaxed_in": "r²SCAN+rVV10", "starting_structure": "a calculated one from the Alexandria database"}, "ground_state": {"method": "r²SCAN+rVV10", "program": "dft", "energy_above_hull_meV_per_atom": 33, "band_gap_eV": 0.0, "band_gap_with_spin_orbit_eV": 0.0, "magnetic_order": "antiferromagnetic"}, "notes_on_the_results": {"notes": ["The remaining notes are on the crystal's structure and ground state.", "The ground state's moments on protactinium are the spins alone, without the orbital moments that spin–orbit coupling brings. The real moments on protactinium, and their order, may be quite different, or they may vanish."]}, "run_times": {"this_property": ["HSE06 single point with band energies, 2 runs (24 atoms, 20 k-points, bands at 9 k-points, spin-polarised): 15 min each on 32 vCPUs.", "PBEsol+U single point, 3 runs (24 atoms, 4 k-points, spin-polarised): 26 s to 5.8 min each on 4 vCPUs (Intel Xeon), summing to 7.0 min.", "PBEsol+U search for the lowest filling of the orbitals (24 atoms, 4 k-points, spin-polarised, light settings): 63 s on 4 vCPUs (Intel Xeon).", "Together these used 17 vCPU-hours."]}}